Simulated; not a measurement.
{"formula": "Sc3MoO6", "space_group": "R-3", "property": "phonon spectrum", "method": {"name": "harmonic phonons by finite displacements in r²SCAN+U", "program": "Our DFT code for the forces and phonopy 4.13 for the interpolation, with our own scripts for the force constants and sums", "known_error": "In our tests of r²SCAN on magnetic insulators, mostly with a U, the highest optical frequency at Γ, without any longitudinal shift, was typically 1% from the measured one and at worst 35% (17 crystals), and the entropy, which lacks the spins' part, up to 22% too low (4)."}, "notes": ["The force constants are from frozen waves at 4 distinct wavevectors, on a superlattice that is at least 12 Å across.", "Its magnetic state has less symmetry than its space group, as has any distortion that comes with it, which can split modes, and where it makes two kinds of one named point, the softer is listed.", "The LO–TO splitting is from Born charges and ε∞ found by perturbation theory in our DFT code with PBEsol+U, on the crystal as relaxed in PBEsol+U, with a U of 4.38 eV on Mo, so the longitudinal modes and the highest frequency are less sure than the rest.", "The optical frequencies at Γ are without the shift of the longitudinal modes.", "The sums over the modes are given whether or not the crystal survives to each temperature, and leave out anharmonicity, thermal expansion and the spins' part.", "An instability between the calculated wavevectors could be missed, as could a weak one to a uniform strain.", "The Debye temperature is that of a Debye spectrum with the same mean frequency, and can lie far from the usual one, which rests on the sound waves.", "The dispersion's lines are in the reciprocal axes of the conventional cell, and run from Γ up to the wave that doubles the primitive cell. A point with * is interpolated, which is least sure for the lowest branches, and can make a real mode imaginary. At ζ = 0 the longitudinal modes have their shift for that direction.", "Wavevectors q are in the reciprocal axes of the conventional cell.", "The remaining notes are on the crystal's structure and ground state.", "In r²SCAN+U, our DFT code puts Mo₂O₃, of which our lists have no measured sample, 0.2 eV per Mo below a mixture of Mo and MoO₂, with the metal at its fitted energy. VASP, whose U acts on other orbitals, puts it 0.1 eV above. So the energy of a reaction in which trivalent Mo changes its valence is unsure by a few tenths of an eV per Mo, which can bear on the energy above the hull.", "The gap in r²SCAN+U may be too narrow, but a U on Mo or W can also open a gap in a crystal that is really a metal.", "r²SCAN+U can choose the wrong magnetic order, or give one to a crystal that really has none."], "structure": {"cell": {"a": 8.915, "c": 10.51}, "sites": [["Sc", "18f", 0.0404, 0.2658, 0.2083], ["Mo", "3a", 0, 0, 0], ["Mo", "3b", 0, 0, 0.5], ["O", "18f", 0.0213, 0.218, 0.4005], ["O", "18f", 0.0273, 0.1875, 0.8674]], "relaxed_in": "r²SCAN+U (U = 2.7 eV on Mo)", "starting_structure": "a calculated one from the Alexandria database"}, "values": {"has_imaginary_modes": false, "highest_frequency_cm-1": 702, "optical_frequencies_at_gamma_cm-1": [140, 140, 142, 189, 189, 208, 211, 231, 231, 234, 249, 260, 260, 261, 261, 290, 290, 301, 309, 309, 325, 325, 327, 327, 350, 353, 353, 368, 372, 372, 383, 383, 383, 394, 412, 412, 412, 417, 417, 445, 445, 451, 461, 501, 501, 513, 515, 515, 570, 570, 579, 617, 617, 636, 636, 639, 683], "highest_longitudinal_frequency_at_gamma_cm-1": 701, "frequencies_at_zone_boundary_cm-1": {"q = (1/2, 0, 1/2)": [95, 97, 107, 116, 169, 170, 177, 185, 195, 205, 215, 216, 226, 236, 243, 252, 263, 268, 280, 295, 299, 300, 313, 323, 327, 329, 335, 337, 351, 354, 363, 371, 374, 377, 378, 385, 403, 410, 413, 418, 423, 436, 451, 453, 472, 490, 497, 502, 527, 534, 558, 558, 579, 597, 619, 625, 642, 658, 688, 693], "q = (0, 1/2, 1)": [118, 125, 132, 142, 151, 163, 170, 174, 177, 187, 216, 220, 233, 244, 259, 261, 262, 270, 275, 288, 294, 299, 310, 314, 315, 323, 334, 340, 344, 354, 354, 361, 369, 373, 381, 384, 394, 402, 413, 420, 421, 435, 454, 471, 490, 491, 493, 511, 521, 538, 542, 551, 581, 613, 616, 628, 646, 663, 682, 699], "q = (0, 0, 3/2)": [135, 135, 137, 138, 138, 143, 182, 182, 188, 188, 189, 198, 249, 249, 251, 251, 268, 286, 286, 294, 298, 298, 302, 325, 325, 329, 329, 335, 338, 341, 341, 344, 360, 360, 380, 380, 385, 389, 413, 413, 420, 446, 463, 481, 481, 500, 500, 507, 531, 531, 545, 545, 580, 627, 639, 639, 639, 639, 682, 702]}, "dispersion_cm-1": {"(ζ, 0, 0)": {"ζ = 0": [0, 0, 0, 140, 140, 143, 189, 190, 208, 211, 231, 231, 234, 249, 260, 261, 261, 266, 290, 300, 301, 309, 309, 325, 327, 327, 334, 350, 353, 353, 368, 372, 383, 383, 383, 387, 394, 412, 412, 412, 417, 436, 445, 451, 461, 498, 501, 501, 513, 515, 570, 570, 579, 597, 617, 636, 636, 639, 683, 686], "ζ = 3/4*": [117, 119, 127, 135, 152, 164, 174, 180, 190, 199, 201, 212, 236, 240, 245, 254, 258, 272, 280, 289, 303, 307, 311, 315, 323, 328, 331, 343, 346, 347, 352, 360, 362, 373, 374, 386, 388, 408, 413, 424, 428, 440, 454, 466, 480, 487, 500, 509, 524, 527, 552, 554, 585, 609, 623, 632, 638, 656, 685, 698], "ζ = 3/2": [118, 125, 132, 142, 151, 163, 170, 174, 177, 187, 216, 220, 233, 244, 259, 261, 262, 270, 275, 288, 294, 299, 310, 314, 315, 323, 334, 340, 344, 354, 354, 361, 369, 373, 381, 384, 394, 402, 413, 420, 421, 435, 454, 471, 490, 491, 493, 511, 521, 538, 542, 551, 581, 613, 616, 628, 646, 663, 682, 699]}, "(ζ, ζ, 0)": {"ζ = 0": [0, 0, 0, 140, 140, 143, 189, 190, 208, 211, 231, 231, 234, 249, 260, 261, 261, 266, 290, 300, 301, 309, 309, 325, 327, 327, 334, 350, 353, 353, 368, 372, 383, 383, 383, 387, 394, 412, 412, 412, 417, 436, 445, 451, 461, 498, 501, 501, 513, 515, 570, 570, 579, 597, 617, 636, 636, 639, 683, 686], "ζ = 1/3*": [94, 102, 132, 141, 152, 167, 172, 175, 191, 196, 205, 211, 227, 233, 245, 263, 274, 284, 287, 290, 299, 305, 308, 311, 319, 330, 332, 337, 346, 354, 356, 361, 363, 377, 384, 389, 394, 405, 413, 416, 424, 436, 457, 459, 477, 493, 500, 508, 521, 534, 549, 556, 584, 603, 613, 628, 646, 661, 683, 696], "ζ = 1/2": [118, 125, 132, 142, 151, 163, 170, 174, 177, 187, 216, 220, 233, 244, 259, 261, 262, 270, 275, 288, 294, 299, 310, 314, 315, 323, 334, 340, 344, 354, 354, 361, 369, 373, 381, 384, 394, 402, 413, 420, 421, 435, 454, 471, 490, 491, 493, 511, 521, 538, 542, 551, 581, 613, 616, 628, 646, 663, 682, 699]}, "(0, 0, ζ)": {"ζ = 0": [0, 0, 0, 140, 140, 143, 189, 189, 208, 211, 231, 231, 240, 249, 260, 260, 261, 261, 290, 290, 301, 309, 309, 325, 325, 327, 327, 350, 353, 353, 368, 372, 372, 383, 383, 384, 412, 412, 412, 417, 417, 424, 445, 445, 451, 501, 501, 506, 515, 515, 563, 570, 570, 617, 617, 636, 636, 639, 683, 701], "ζ = 3/4*": [89, 89, 139, 157, 162, 162, 182, 182, 191, 198, 198, 207, 229, 238, 238, 269, 269, 277, 279, 279, 297, 311, 311, 315, 324, 324, 341, 341, 343, 353, 358, 358, 375, 377, 377, 389, 389, 401, 417, 430, 430, 434, 459, 463, 463, 498, 498, 503, 521, 521, 559, 559, 580, 618, 618, 627, 645, 646, 686, 697], "ζ = 3/2": [135, 135, 137, 138, 138, 143, 182, 182, 188, 188, 189, 198, 249, 249, 251, 251, 268, 286, 286, 294, 298, 298, 302, 325, 325, 329, 329, 335, 338, 341, 341, 344, 360, 360, 380, 380, 385, 389, 413, 413, 420, 446, 463, 481, 481, 500, 500, 507, 531, 531, 545, 545, 580, 627, 639, 639, 639, 639, 682, 702]}}, "density_of_states": {"bin_width_cm-1": 40, "percent_of_modes": [0, 1, 2, 5, 7, 7, 7, 11, 11, 11, 7, 5, 6, 6, 3, 5, 3, 3]}, "mean_frequency_cm-1": 369, "mean_frequency_by_element_cm-1": {"Sc": 285, "Mo": 233, "O": 434}, "debye_temperature_of_the_mean_frequency_K": 709, "widest_gap_cm-1": 18, "branch_groups": [{"branches": 58, "range_cm-1": [0, 663], "kinetic_energy_percent": {"O": 59, "Sc": 31, "Mo": 10}}, {"branches": 2, "range_cm-1": [681, 702], "kinetic_energy_percent": {"O": 88, "Sc": 11}}], "zero_point_energy_meV_per_atom": 68.7, "vibrational_free_energy_meV_per_atom": {"50 K": 69, "100 K": 68, "200 K": 61, "298 K": 48, "600 K": -29, "1000 K": -187}, "vibrational_entropy_J_per_K_mol_atoms": {"50 K": 0.5, "100 K": 2.8, "200 K": 9.8, "298 K": 16.6, "600 K": 31.5, "1000 K": 43.7}, "isochoric_heat_capacity_J_per_K_mol_atoms": {"50 K": 1.4, "100 K": 6.0, "200 K": 14.6, "298 K": 19.0, "600 K": 23.2, "1000 K": 24.3}, "isochoric_specific_heat_at_298_K_J_per_g_K": 0.58, "mean_on_site_force_constant_N_per_m": {"Sc": 248, "Mo": 400, "O": 197}, "rms_displacement_along_one_axis_at_298_K_Å": {"Sc": 0.063, "Mo": 0.057, "O": 0.073}, "rms_displacement_along_one_axis_at_0_K_Å": {"Sc": 0.04, "Mo": 0.031, "O": 0.054}, "rms_displacement_by_axis_at_298_K_Å": {"Sc": {"c": 0.064, "perpendicular to c": 0.062}, "Mo": {"c": 0.059, "perpendicular to c": 0.056}, "O": {"c": 0.076, "perpendicular to c": 0.072}}}, "ground_state": {"method": "r²SCAN+U", "program": "our DFT code", "energy_above_hull_meV_per_atom": 18, "magnetic_order": "antiferromagnetic"}, "notes_on_the_results": {"notes": ["The zone's boundary is listed only where a wave doubles the cell. The softest mode there has 39% of its kinetic energy on Sc, 37% on Mo and 24% on O. Mo moves furthest.", "The forces are those of its calculated antiferromagnetic order at 0 K."]}, "run_times": {"this_property": ["Our DFT code, r²SCAN+U single point, 181 runs (spin-polarised): from 55 s (40 atoms, 36 k-points) to 4.6 min (80 atoms, 18 k-points) on 16 vCPUs, summing to 5.6 h.", "Our DFT code, PBEsol+U single point (40 atoms, 3×3×3 k-mesh, spin-polarised): 39 s on 4 vCPUs (AMD EPYC).", "Our DFT code, PBEsol+U single point (40 atoms, 98 k-points, spin-polarised): 30 s on 16 vCPUs (AMD EPYC).", "Our DFT code, PBEsol+U relaxation (40 atoms, 3×3×3 k-mesh, spin-polarised, 5 steps): 21 s on 16 vCPUs (AMD EPYC).", "Our DFT code, PBEsol+U single point with band energies, 2 runs (40 atoms, 98 k-points, spin-polarised): 47 s (bands at 21 k-points) and 69 s (bands at 43 k-points) on 16 vCPUs (AMD EPYC).", "Our DFT code, PBEsol+U DFPT permittivity and Born charges with their ground state (40 atoms, 50 k-points, 144-point k-mesh for the field's response in a reduced basis, spin-polarised): 22 min on 32 vCPUs (Intel Xeon).", "phonopy, phonon spectrum and thermal properties from given force constants (20 atoms): 9 s on 4 vCPUs (Intel Xeon).", "phonopy, phonon density of states from given force constants (20 atoms): 4 s on 4 vCPUs (Intel Xeon).", "phonopy, phonon dispersion from given force constants (20 atoms): 2 s on 4 vCPUs (Intel Xeon).", "Together these used 102 vCPU-hours."]}}